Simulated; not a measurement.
{"capacitor": "A film of wurtzite Al₀.₆₇Sc₀.₃₃N (0001), 8 cation planes thick, at the polar bulk's lattice, between Ti-ended TiN(111) electrodes, with Al in place of all the outermost cations at the top face", "model": "It's a periodic stack at 0 K, which starts as one domain with abrupt, coherent interfaces, though the search may move their outermost anions. One slab of the electrode joins the film's top to the next image's bottom, which shorts the capacitor. The cell's area is 27.6 Å², each plane has 3 of the film's cations, and the electrodes are strained onto it. The alloy is one ordered arrangement, with the same composition in every layer, and its rarer cations in zigzag chains of neighbours across the film, so its gap can differ from a random alloy's. Unless a change is named, the film starts stoichiometric, in whole bilayers. Polarisation is counted from the flat, layered form's, so it points to the metal-polar face.", "method": "Plane-wave PAW DFT in VASP 6.6.1 at 520 eV, with 6 irreducible k-points, Gaussian smearing of 0.15 eV and no spin. For each face the learned potential PET-MAD proposed structures, from a basin-hopping search of the registry and the outermost atoms' places, at one orientation of the electrode. Where it found several low ones, they were ranked by three DFT steps each, in a film of 6 cation planes whose middle was held as in the bulk. The whole stack's atoms and its third cell vector were then relaxed in r²SCAN+rVV10, with PET-MAD proposing the steps. Every other method is a single point on that structure. A barrier is the distance from the Fermi level to the film's band edge, extrapolated to its outermost cations along the straight line of the electrostatic potential at its middle's atoms, whose slope is the field. In a polar (001) fluorite that line is fitted with a tail from each face, which falls to 31% a plane, so its field is the one that the middle would have without the faces' distortions. r²SCAN+rVV10's edges are those of a crystal that repeats the film's middle, on a Γ-centred mesh and without spin–orbit coupling. Each other method's edges are those, moved by its difference from r²SCAN+rVV10 in the bulk. r²SCAN+rVV10, PBEsol, LDA and RPBE, whose gaps are too small, are each self-consistent in the whole stack, as is TASK, whose gap is wider. The values with HSE06's edges keep r²SCAN+rVV10's potential and Fermi level in the stack. The polarisation is the Berry phase of the crystal that repeats the middle, and the displacement field adds the electrons' response to the film's field, by PBEsol's optical permittivity. A layer's offset is null where it lacks a fifth or more of the bulk's anions. A contact is a pair within 1.2 times the sum of its covalent radii, and isn't a bond where anions lie between two metals.", "known_errors": "These ideal interfaces miss our marks against measured ones, which are rough, oxidised and full of defects. Our 52 barriers with HSE06's edges are a mean of 0.6 eV (28%) off, counting three that we couldn't calculate as wholly wrong, and their changes between electrodes 0.47 eV (94%), with 71% of signs right. In GaN the Fermi level always came out too near the valence band, by up to 1.2 eV. In our own tests, HSE06 in the whole stack differed from its edges alone by a mean of 0.15 eV, and by up to 0.7 (25%). An electrode twice as thick moved two stacks' barriers by up to 0.07 eV (3%), and Quantum ESPRESSO matched VASP's PBEsol barriers to a mean of 0.01 eV (under 1%). The barriers' changes on switching also miss our mark. Eight are a mean of 0.7 eV (130%) from measured ones, which is worse than guessing no change. SrRuO₃'s screening length on BaTiO₃ is 2.1 and 3.4 times two measured ones. An electrode twice as thick moved two stacks' changes by 0.05 eV (14 and 10%). The four built-in voltages that we checked against measurements were a mean of 1.3 V (about 190%) off, and two had the wrong sign. These energies have no measured values to be checked against. Faces of nearly the same energy can have very different barriers, and the search can miss a lower one. Between HfO₂, Hf₀.₅Zr₀.₅O₂ and ZrO₂ on one electrode, beyond the usual shift between those films, 30% of the barriers differed by over 0.25 eV (14% of their mean), and the worst by 2.5 eV, which can reverse the change on switching. So such a difference may come from the face that was found, and not from the film or electrode.", "doubts": ["The electrode is strained by up to 5.6%."], "the_film's_bulk": {"lattice": "stress-free", "atoms_in_its_cell": 12, "that_cell's_r²SCAN+rVV10_edges_A": [5.636, 5.657, 4.96], "angles_deg": [90.0, 90.0, 119.9], "gaps_eV": {"r²SCAN+rVV10": 3.28, "PBEsol": 2.8, "LDA": 2.75, "RPBE": 2.94, "TASK": 3.93, "HSE06": 4.2}, "the_polar_phase's_r²SCAN+rVV10_polarisation_across_the_film_uC_per_cm2": 106.3, "its_PBEsol_optical_permittivity": 5.7}, "the_electrodes": {"crystal": "rock-salt TiN", "face": "Ti-ended TiN(111)", "r²SCAN+rVV10_bulk_a_b_c_A": [4.222, 4.222, 4.222], "principal_strains_to_fit_the_film_percent": [-5.1, -5.6], "atomic_planes": 7, "atoms_in_its_first_plane": {"Ti": 4}}, "on_switching": {"about": "Each polarity has its own lowest interfaces, so these include any change in their bonding or registry, which a real electrode may not follow. The effective screening length is ε₀ times the barrier's change over the displacement field's, and is negative where that bonding outweighs the imperfect screening.", "the_bottom_electrode": {"electron_barrier_with_the_polarisation_pointing_away_less_towards_it_eV": {"r²SCAN+rVV10": -1.21, "PBEsol": -1.12, "LDA": -1.09, "RPBE": -1.15, "TASK": -1.29, "the_methods_agree_in_sign": "yes", "PBEsol_on_a_finer_k-mesh": -1.14}, "r²SCAN+rVV10_effective_screening_length_A": -0.046}, "the_top_electrode": {"electron_barrier_with_the_polarisation_pointing_away_less_towards_it_eV": {"r²SCAN+rVV10": -1.0, "PBEsol": -0.89, "LDA": -0.87, "RPBE": -0.92, "TASK": -1.05, "the_methods_agree_in_sign": "yes", "PBEsol_on_a_finer_k-mesh": -0.9}, "r²SCAN+rVV10_effective_screening_length_A": -0.038}, "built-in_voltage_as_the_top's_electron_barrier_less_the_bottom's_interpolated_to_no_displacement_field_V": {"the_methods_agree_in_sign": "too close to tell"}, "mean_of_the_two_electron_barriers_upwards_less_downwards_eV": {"r²SCAN+rVV10": -0.11, "PBEsol": -0.12, "LDA": -0.11, "RPBE": -0.11, "TASK": -0.12, "the_methods_agree_in_sign": "yes"}, "energy_polarised_upwards_less_downwards_J_per_m2": {"r²SCAN+rVV10": 0.23, "PBEsol": 0.14, "LDA": 0.13, "RPBE": 0.14, "the_methods_agree_in_sign": "yes", "PBEsol_on_a_finer_k-mesh": 0.13}, "r²SCAN+rVV10_voltage_on_the_top_electrode_that_would_make_both_equally_stable_to_first_order_V": -0.1}, "what_the_change_does": {"about": "These are against the same capacitor with no change. The changed face was searched afresh, so they include any change in its reconstruction or registry, which can outweigh a small change's own effect.", "without_the_change": "It stays polar, with 106% of the bulk's polarisation across its middle.", "polarised_upwards": {"outcome": "It stays polar, with 105% of the bulk's polarisation across its middle.", "shift_of_the_top's_electron_barrier_eV": {"the_methods_agree_in_sign": "too close to tell"}}, "polarised_downwards": {"outcome": "It stays polar, with 107% of the bulk's polarisation across its middle.", "shift_of_the_top's_electron_barrier_eV": {"the_methods_agree_in_sign": "too close to tell"}}}, "polarised_upwards": {"outcome": "It stays polar, with 105% of the bulk's polarisation across its middle.", "between_the_outermost_cation_planes_A": 17.45, "barriers_at_the_bottom_and_top_eV": {"HSE06's edges on r²SCAN+rVV10's line-up": {"for_electrons": [0.94, 2.05], "for_holes": [3.31, 2.19]}, "r²SCAN+rVV10": {"for_electrons": [0.6, 1.71], "for_holes": [2.73, 1.62]}, "PBEsol": {"for_electrons": [0.42, 1.39], "for_holes": [2.42, 1.45]}, "LDA": {"for_electrons": [0.4, 1.33], "for_holes": [2.4, 1.46]}, "RPBE": {"for_electrons": [0.51, 1.52], "for_holes": [2.48, 1.47]}, "TASK": {"for_electrons": [0.85, 2.08], "for_holes": [3.13, 1.9]}, "PBEsol_on_a_finer_k-mesh": {"for_electrons": [0.41, 1.4], "for_holes": [2.43, 1.45]}}, "r²SCAN+rVV10_in_the_middle": {"upward_polarisation_of_its_structure_at_no_field_uC_per_cm2": 111.1, "upward_displacement_field_uC_per_cm2": 114.3, "strain_across_the_film_percent": 0.8}, "r²SCAN+rVV10_cation_planes_from_the_bottom": {"height_A": [0.0, 2.47, 4.95, 7.46, 9.96, 12.44, 14.93, 17.45], "cations'_offset_above_their_layer's_anions_A": [0.63, 0.52, 0.53, 0.54, 0.54, 0.52, 0.53, 0.55], "that_offset_in_the_bulk_A": [0.5, 0.5, 0.5, 0.5, 0.5, 0.5, 0.5, 0.5], "states_at_the_Fermi_level_per_eV_and_cation": [0.056, 0.0068, 0.00073, 9.7e-05, 0.00028, 0.00075, 0.011, 0.0093], "cations'_mean_Bader_charge_e": [2.15, 2.23, 2.23, 2.23, 2.22, 2.22, 2.22, 1.79]}, "r²SCAN+rVV10_interfaces": {"bottom": {"outermost_cations_to_the_electrode's_first_plane_A": 2.46, "that_plane's_buckling_A": 0.08, "outermost_non-metals'_heights_beyond_those_cations_A": {"N": [0.2, 0.83, 0.85]}, "contacts_from_the_film_to_the_electrode": [{"pair": "N–Ti", "per_nm2": 25.3, "shortest_and_mean_A": [2.22, 2.3]}, {"pair": "Al–Ti", "per_nm2": 14.5, "shortest_and_mean_A": [2.63, 2.87]}, {"pair": "Sc–Ti", "per_nm2": 14.5, "shortest_and_mean_A": [2.69, 3.18]}], "Bader_charge_of_the_electrode's_nearer_half_e_per_nm2": 5.94, "outermost_non-metals'_mean_Bader_charges_e": {"N": -2.18}, "search": "Of 192 structures relaxed on PET-MAD, no other was distinct and low enough to try in DFT."}, "top": {"outermost_cations_to_the_electrode's_first_plane_A": 2.6, "that_plane's_buckling_A": 0.06, "outermost_non-metals'_heights_beyond_those_cations_A": {"N": [-0.57, -0.57, -0.5]}, "contacts_from_the_film_to_the_electrode": [{"pair": "Al–Ti", "per_nm2": 21.7, "shortest_and_mean_A": [2.79, 2.99]}], "Bader_charge_of_the_electrode's_nearer_half_e_per_nm2": 0.6, "outermost_non-metals'_mean_Bader_charges_e": {"N": -2.34}, "search": "PET-MAD relaxed 192 structures, and DFT tried 3. In J/m² over the chosen one they had 0.08, 0.12, 0.00 in r²SCAN+rVV10, roughly, and -0.18, -0.18, 0.00 on PET-MAD."}}, "r²SCAN+rVV10_structure": {"formula": "N36Sc7Al17Ti16", "cell_A": [[5.636, 0.0, 0.0], [-2.818, 4.905, 0.0], [-0.731, -1.657, 29.96]], "atoms_x_y_z_A": "Ti 1.79 3.33 -4.90; Ti -1.02 3.34 -4.90; Ti 3.20 0.87 -4.90; Ti 0.39 0.88 -4.89; N 4.60 1.70 -3.69; N 3.20 4.18 -3.67; N 1.81 1.69 -3.65; N 0.37 4.14 -3.65; Ti 4.60 0.07 -2.49; Ti 3.22 2.58 -2.48; Ti 0.38 2.49 -2.48; Ti 1.80 0.06 -2.41; N 1.77 3.19 -0.85; N -1.04 1.86 -0.83; N 2.02 0.07 -0.20; Al 2.84 1.74 -0.01; Al 0.02 3.31 0.00; Sc -0.04 0.08 0.01; N 0.19 3.14 1.84; N 3.00 1.92 1.84; N 5.54 0.08 2.16; Sc 2.02 0.08 2.34; Al -0.89 1.77 2.53; Al 1.93 3.29 2.53; N -0.97 1.88 4.39; N 1.85 3.18 4.39; N 2.11 0.08 4.50; Sc 0.02 0.08 4.86; Al 0.07 3.32 5.00; Al 2.89 1.74 5.00; N 0.14 3.21 6.87; N 2.96 1.84 6.87; N 5.56 0.08 7.02; Sc 2.00 0.08 7.44; Al -0.89 1.75 7.47; Al 1.93 3.31 7.47; N -0.96 1.85 9.35; N 1.85 3.21 9.35; N 2.08 0.08 9.59; Sc -0.02 0.08 9.93; Al 0.08 3.29 9.98; Al 2.90 1.77 9.98; N 0.17 3.18 11.85; N 2.99 1.88 11.85; N 5.54 0.08 12.07; Sc 2.02 0.08 12.33; Al -0.89 1.77 12.50; Al 1.93 3.29 12.50; N -0.96 1.87 14.39; N 1.86 3.19 14.39; N 2.12 0.07 14.41; Sc 0.05 0.08 14.83; Al 0.07 3.34 14.97; Al 2.88 1.71 14.97; N 0.08 3.35 16.88; N 2.88 1.71 16.88; N 0.05 0.10 16.95; Al 1.95 0.06 17.44; Al -0.89 1.75 17.45; Al 1.97 3.34 17.46; Ti -0.31 0.81 20.02; Ti -1.75 3.31 20.05; Ti 2.51 0.90 20.06; Ti 1.02 3.31 20.08; N 1.06 1.67 21.23; N -0.36 4.15 21.24; N 3.92 1.68 21.24; N 2.47 4.11 21.24; Ti -0.34 2.50 22.48; Ti 3.89 0.04 22.48; Ti 1.06 0.05 22.48; Ti 2.48 2.49 22.48; N -1.75 3.31 23.76; N -0.34 0.86 23.78; N 1.07 3.31 23.78; N 2.47 0.86 23.78"}}, "polarised_downwards": {"outcome": "It stays polar, with 107% of the bulk's polarisation across its middle.", "between_the_outermost_cation_planes_A": 17.41, "barriers_at_the_bottom_and_top_eV": {"HSE06's edges on r²SCAN+rVV10's line-up": {"for_electrons": [2.15, 1.05], "for_holes": [2.26, 3.36]}, "r²SCAN+rVV10": {"for_electrons": [1.81, 0.71], "for_holes": [1.69, 2.78]}, "PBEsol": {"for_electrons": [1.54, 0.5], "for_holes": [1.47, 2.5]}, "LDA": {"for_electrons": [1.49, 0.46], "for_holes": [1.48, 2.5]}, "RPBE": {"for_electrons": [1.65, 0.6], "for_holes": [1.5, 2.55]}, "TASK": {"for_electrons": [2.14, 1.02], "for_holes": [2.0, 3.12]}, "PBEsol_on_a_finer_k-mesh": {"for_electrons": [1.55, 0.5], "for_holes": [1.46, 2.51]}}, "r²SCAN+rVV10_in_the_middle": {"upward_polarisation_of_its_structure_at_no_field_uC_per_cm2": -113.8, "upward_displacement_field_uC_per_cm2": -116.9, "strain_across_the_film_percent": 0.8}, "r²SCAN+rVV10_cation_planes_from_the_bottom": {"height_A": [0.0, 2.52, 5.01, 7.51, 10.01, 12.51, 15.02, 17.41], "cations'_offset_above_their_layer's_anions_A": [-0.57, -0.53, -0.54, -0.54, -0.54, -0.55, -0.53, -0.54], "that_offset_in_the_bulk_A": [-0.5, -0.5, -0.5, -0.5, -0.5, -0.5, -0.5, -0.5], "states_at_the_Fermi_level_per_eV_and_cation": [0.024, 0.0072, 0.0011, 0.0002, 9.2e-05, 0.00061, 0.008, 0.025], "cations'_mean_Bader_charge_e": [1.74, 2.22, 2.22, 2.23, 2.22, 2.22, 2.24, 2.34]}, "r²SCAN+rVV10_interfaces": {"bottom": {"outermost_cations_to_the_electrode's_first_plane_A": 2.61, "that_plane's_buckling_A": 0.21, "outermost_non-metals'_heights_beyond_those_cations_A": {"N": [-0.59, -0.59, -0.52]}, "contacts_from_the_film_to_the_electrode": [{"pair": "Sc–Ti", "per_nm2": 25.3, "shortest_and_mean_A": [2.77, 3.68]}, {"pair": "Al–Ti", "per_nm2": 21.7, "shortest_and_mean_A": [3.0, 3.02]}], "Bader_charge_of_the_electrode's_nearer_half_e_per_nm2": -0.07, "outermost_non-metals'_mean_Bader_charges_e": {"N": -2.23}, "search": "PET-MAD relaxed 192 structures, and DFT tried 4. In J/m² over the chosen one they had 0.00, 0.58, 0.59, 0.72 in r²SCAN+rVV10, roughly, and 0.00, 0.15, 0.19, 0.21 on PET-MAD."}, "top": {"outermost_cations_to_the_electrode's_first_plane_A": 2.41, "that_plane's_buckling_A": 0.1, "outermost_non-metals'_heights_beyond_those_cations_A": {"N": [0.17, 0.73, 0.74]}, "contacts_from_the_film_to_the_electrode": [{"pair": "N–Ti", "per_nm2": 25.3, "shortest_and_mean_A": [2.18, 2.33]}, {"pair": "Al–Ti", "per_nm2": 21.7, "shortest_and_mean_A": [2.59, 2.81]}], "Bader_charge_of_the_electrode's_nearer_half_e_per_nm2": 5.51, "outermost_non-metals'_mean_Bader_charges_e": {"N": -2.3}, "search": "PET-MAD relaxed 192 structures, and DFT tried 4. In J/m² over the chosen one they had 0.00, 0.14, 0.24, 0.33 in r²SCAN+rVV10, roughly, and 0.00, 0.09, 0.26, 0.30 on PET-MAD."}}, "r²SCAN+rVV10_structure": {"formula": "N36Al17Sc7Ti16", "cell_A": [[5.636, 0.0, 0.0], [-2.818, 4.905, 0.0], [-2.802, 0.003, 29.878]], "atoms_x_y_z_A": "N 2.32 2.45 -6.34; N 0.91 4.90 -6.34; N -0.49 2.45 -6.34; N 0.91 0.00 -6.33; Ti 0.91 3.26 -5.05; Ti 2.31 0.82 -5.04; Ti 3.73 3.27 -5.04; Ti 5.15 0.82 -5.04; N 3.74 1.65 -3.81; N -0.52 4.09 -3.80; N 2.33 4.08 -3.80; N 0.91 1.63 -3.79; Ti 3.73 0.00 -2.74; Ti -0.48 2.48 -2.58; Ti 2.33 2.43 -2.58; Ti 0.88 0.01 -2.53; Al -1.85 3.25 -0.02; Al 0.97 1.65 -0.02; Sc 3.75 0.00 0.03; N 0.22 0.00 0.52; N 2.75 1.81 0.59; N -0.07 3.10 0.59; Al 2.82 1.69 2.47; Al 0.00 3.22 2.47; Sc 0.09 0.00 2.60; N 3.61 0.00 2.91; N -1.77 3.11 3.12; N 1.05 1.80 3.12; Al -1.85 3.22 4.99; Al 0.97 1.69 4.99; Sc 3.70 0.00 5.05; N 0.16 0.00 5.42; N 2.74 1.78 5.62; N -0.07 3.13 5.62; Al 2.82 1.68 7.49; Al 0.00 3.23 7.49; Sc 0.08 0.00 7.55; N 3.63 0.00 7.92; N -1.78 3.13 8.12; N 1.04 1.78 8.12; Al 3.78 3.22 9.99; Al 0.96 1.69 9.99; Sc 3.70 0.00 10.05; N 0.15 0.00 10.42; N 2.74 1.78 10.62; N -0.07 3.13 10.62; Al 2.82 1.67 12.49; Al 0.00 3.24 12.49; Sc 0.06 0.00 12.55; N 3.63 0.00 12.97; N -1.79 3.13 13.10; N 1.03 1.78 13.10; Al -1.85 3.23 14.96; Al 0.97 1.68 14.96; Sc 0.90 4.90 15.14; N 0.22 0.00 15.46; N 2.72 1.82 15.59; N -0.09 3.08 15.61; Al -2.77 4.90 17.34; Al 2.85 1.65 17.43; Al 0.02 3.27 17.45; N 3.81 0.01 17.57; N 3.74 3.30 18.13; N 0.94 1.59 18.15; Ti 0.94 4.90 19.75; Ti 0.96 0.00 19.83; Ti 2.32 2.48 19.84; Ti -0.49 2.45 19.85; N 5.17 0.80 21.00; N 2.36 0.83 21.01; N 0.91 3.28 21.02; N 3.75 3.27 21.04; Ti 3.75 1.63 22.24; Ti -0.47 4.10 22.25; Ti 2.33 4.10 22.25; Ti 0.93 1.64 22.26"}}, "run_times": ["r²SCAN+rVV10 relaxation of the film's bulk crystal in VASP (12 atoms): 1,844 s on 32 vCPUs (AMD EPYC).", "r²SCAN+rVV10, PBEsol, LDA, RPBE, TASK band edges of the film's bulk crystal in VASP (12 atoms): 82 s on 32 vCPUs (Intel Xeon).", "HSE06 band edges of the film's bulk crystal in VASP (12 atoms): 927 s on 32 vCPUs (AMD EPYC).", "r²SCAN+rVV10 Berry phases and PBEsol optical permittivity of the film's bulk crystal in VASP (12 atoms): 672 s on 32 vCPUs (AMD EPYC).", "r²SCAN+rVV10 relaxation of an electrode's bulk crystal in VASP (8 atoms): 752 s on 16 vCPUs (AMD EPYC).", "search for an interface's structure with the learned potential PET-MAD, 4 runs (52 atoms): 140 to 271 s each on 32 vCPUs (Intel Xeon).", "first relaxation of a capacitor with the learned potential PET-MAD, 14 runs (64 to 76 atoms): 14 to 39 s each on 8 vCPUs (AMD EPYC, Intel Xeon).", "r²SCAN+rVV10 relaxation of a capacitor in VASP, with steps from PET-MAD, 15 runs (64 to 76 atoms): 792 to 3,201 s each on 32 vCPUs (AMD EPYC, Intel Xeon).", "r²SCAN+rVV10 single point of a capacitor in VASP, with Bader charges by critic2, 3 runs (76 atoms): 410 to 547 s each on 32 vCPUs (AMD EPYC).", "PBEsol, LDA, RPBE single points of a capacitor in VASP, 3 runs (76 atoms): 310 to 584 s each on 32 vCPUs (AMD EPYC).", "PBEsol single point of a capacitor in VASP, 3 runs (76 atoms): 373 to 501 s each on 32 vCPUs (AMD EPYC, Intel Xeon).", "r²SCAN+rVV10 single point of a capacitor with spin in VASP, 3 runs (76 atoms): 782 to 1,182 s each on 32 vCPUs (AMD EPYC, Intel Xeon).", "TASK single point of a capacitor in VASP, 3 runs (76 atoms): 473 to 580 s each on 32 vCPUs (AMD EPYC, Intel Xeon).", "r²SCAN+rVV10 band edges and Berry phase of a crystal that repeats the film's middle in VASP, 3 runs (12 atoms): 74 to 105 s each on 32 vCPUs (AMD EPYC)."]}